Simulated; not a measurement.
{"formula": "Sc2IrPd", "space_group": "P4/mmm", "property": "optical response and colour of a metal", "method": {"name": "r²SCAN", "program": "dft", "known_error": "In our tests on 21 metals, its reflectance near 633 nm missed the measured one by 4 percentage points in the median, but by 19 to 28 in copper, TiN and AuAl₂, and in an earlier test by 38 in VN."}, "notes": ["The spectrum is that of independent particles, without local fields or spin–orbit coupling. The free electrons' damping isn't calculated, but taken as 0.1 eV. The transitions between bands are smeared by 0.1 eV, and their lifetimes, which would smooth peaks and dips, are left out.", "A reflectance is a flat surface's at normal incidence, and the colour is that of its mirror reflection in daylight. They and ε are means over polarisations. The film is free-standing and has that mean ε, and the sunlight is AM1.5G. The sphere is far smaller than the wavelength, and a value for a range is a mean over photon energy. The dip is the lowest clear local minimum from 390 to 750 nm, and its place is only rough.", "The lowest plasmon is taken as the first energy at which ε₁ rises through zero with an ε₂ under 2, or under 5 if that zero is sharp. The strongest peak of energy loss can lie far higher. Over 8 eV ε₁ often grazes zero, so the plasmon can be many eV wide, and another zero could have counted. Its energy hasn't been tested against measurement."], "values": {"unscreened_plasma_energy_of_free_electrons_eV": 5.35, "least_unscreened_plasma_energy_over_polarisations_eV": 4.5, "polarisation_of_plasmon_and_onset": "along c", "lowest_plasmon_eV": 11.36, "interband_onset_eV": null, "reflectance_percent": {"450 nm": 33, "550 nm": 48, "633 nm": 51, "650 nm": 52}, "permittivity_at_633_nm": {"ε1": -2.8, "ε2": 12}, "dip_in_reflectance": {"wavelength_nm": 400, "reflectance_percent": 28}, "interband_ε2": {"0.5 eV": 65, "0.75 eV": 33, "1 eV": 25, "1.25 eV": 22, "1.5 eV": 14, "2 eV": 12, "3 eV": 6.5, "5 eV": 16}, "plasmonic_quality_−ε1/ε2_at_633_nm": 0.23, "colour_CIELAB": {"L*": 74, "a*": 0, "b*": 16, "C*": 16}, "sunlight_absorbed_by_an_opaque_piece_percent": 41, "daylight_through_a_10_nm_film_percent": 39, "width_of_hyperbolic_range_eV": 0.0, "absorption_of_a_small_sphere_in_water_um2_per_um3": {"400 to 700 nm": 23, "700 to 1350 nm": 6.6}, "mean_interband_ε2_from_800_to_2500_nm": 29}, "structure": {"cell": {"a": 3.181, "c": 6.799}, "sites": [["Sc", "2g", 0, 0, 0.2427], ["Ir", "1c", 0.5, 0.5, 0], ["Pd", "1d", 0.5, 0.5, 0.5]], "relaxed_in": "r²SCAN", "starting_structure": "a calculated one from the Open Quantum Materials Database"}, "ground_state": {"method": "r²SCAN", "program": "dft", "energy_above_hull_meV_per_atom": 17, "magnetic_order": "none"}, "notes_on_the_results": {"notes": ["The free electrons' plasma energy is 5.35 eV (4.5 across c and 6.7 along c). The plasmon is given for light polarised along c, where the crystal conducts best. That polarisation's ε₁ first rises through zero at 2.55 eV, but with an ε₂ of 5.2 that is too damped to count as a plasmon. The lowest zero that is sharp, or has little loss, is the plasmon at 11.36 eV.", "Up to 8 eV, the mean ε₂ of the transitions between bands has a local peak of 19 at 4.8 eV. For light polarised along c, the ε₂ of the transitions between bands is already over 1 at 0.3 eV, the lowest energy that is looked at, so no onset is given. A clear window, in which it stays under 1 just above the plasmon, is looked for only where the plasmon lies under 5 eV.", "At 633 nm, depending on the polarisation, it reflects 52% across c and 48% along c, a contrast of 4 points.", "Between 0.5 and 5 eV, a small sphere of it in water absorbs with its most prominent peak at 2.48 eV, where its cross-section for each volume is 29 μm² per μm³ and ε is −0.71 + 5.5i for the polarisation that absorbs most. The sphere's plasmon needs ε₁ near −3.5 and a small ε₂.", "The remaining notes are on the crystal's structure and ground state.", "The crystal lies 17 meV per atom above another structure of this formula, one from the Materials Project in space group Fm-3m."]}, "run_times": {"this_property": ["r²SCAN single point with independent-particle optics (4 atoms, 968 k-points, 484-point k-mesh for the optics, 72 bands, k·p interpolation between the k-points): 58 s on 4 vCPUs (Intel Xeon)."]}}